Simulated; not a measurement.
{"formula": "SrCu2O2", "space_group": "I4_1/amd", "property": "an insulator's band gap by Slater's half-occupation idea, a semilocal stand-in for GW", "method": {"name": "the DFT-1/2 method, starting from the crystal as relaxed in r²SCAN", "program": "VASP 6.6.1; Quantum ESPRESSO 7.5 for the free atoms' tabulated potentials", "run_in": "PBEsol-1/2", "in_general": "Ferreira, Marques and Teles's method (2008) adds to PBEsol the change in an atom's potential on losing half an electron, cut off to give the widest gap. It is self-consistent, without spin–orbit coupling. Against Tran and Blaha's measured gaps (2017), ours average 0.3 eV too wide for 32 semiconductors (at worst 1.0), and too narrow for five wide-gap oxides (0.5), seven wide-gap halides (1.0), and copper(I) oxide and halides (0.9). Quantum ESPRESSO's atomic code gives that change in the potential, and VASP the levels. Our own scripts trim the change, add it to the PAW data, choose the shells and radii, and find the band edges.", "caveats": ["The compounds of copper(I) that we compared with measurement have much Cu d at the top too. On average the gaps of three halides and an oxide came out 0.9 eV too narrow, and those of six chalcopyrites with S, Se or Te 0.3 eV.", "Its base functional and its rule for d shells were kept here partly because the alternatives overshot measured gaps further, and this crystal may have been among those compared."]}, "caution": "Some of these results are doubtful; see the notes after them.", "structure": {"origin_choice": 2, "cell": {"a": 5.459, "c": 9.795}, "sites": [["Sr", "4a", 0, 0.75, 0.125], ["Cu", "8d", 0, 0, 0.5], ["O", "8e", 0, 0.25, 0.1251]], "relaxed_in": "r²SCAN", "starting_structure": "a calculated one from the Materials Project"}, "values": {"band_gap_in_PBEsol-1/2_in_eV": 2.67, "excess_of_the_least_direct_gap_over_the_band_gap_in_PBEsol-1/2_in_eV": 0}, "notes_on_the_results": {"notes": ["Band gap in PBEsol-1/2, by VASP, on the structure that r²SCAN gave: 2.67 eV, direct, at Γ.", "In plain PBEsol, the valence top's projection on the atoms' orbitals is 76% Cu d and 18% O p. O 2p held at least a quarter of the top at a later stage, once another shell had been corrected. Half an electron was taken from each of Cu 3d and O 2p.", "The radii were scanned on a coarser k-mesh, where plain PBEsol gives a gap of 1.79 eV. Each shell was scanned with the other kept shells corrected. With Cu 3d's potential cut off at 1.28, 1.49 and 1.75 Å, the gap is 2.60, 2.67 and 2.60 eV, against 1.90 without it, so 1.49 Å was taken. With O 2p's potential cut off at 1.02, 1.20 and 1.40 Å, the gap is 2.61, 2.67 and 2.61 eV, against 2.37 without it, so 1.19 Å was taken, at the peak of a curve through those.", "With the correction, the projection is 75% Cu d and 18% O p at the valence top, and 46% Cu d, 23% Sr s and 14% O p at the conduction bottom. Both edges have much Cu d in them. The correction lowers all of a shell's orbitals alike, so the method is unreliable for such a gap. The compounds of copper(I) that we compared with measurement have much Cu d at the top too. On average the gaps of three halides and an oxide came out 0.9 eV too narrow, and those of six chalcopyrites with S, Se or Te 0.3 eV.", "Band gap in r²SCAN itself, by our DFT code in the ground state: 2.12 eV, direct, at Γ."], "on_the_method": {"caveats": ["With the correction, the projection is 75% Cu d and 18% O p at the valence top, and 46% Cu d, 23% Sr s and 14% O p at the conduction bottom. Both edges have much Cu d in them. The correction lowers all of a shell's orbitals alike, so the method is unreliable for such a gap."]}}, "run_times": {"this_calculation": ["VASP, PBEsol-1/2 ground state and band-edge search, with the coarser runs that choose the correction (10 atoms, 75 k-points): 13 min on 16 vCPUs (AMD EPYC)."]}}